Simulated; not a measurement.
{"case": "Ga in place of Si at the interface of CoSi₂(110) on Si(110)", "method": "The results below are calculated by density functional theory, and not measured. Each follows the name of its functional. The learned potential PET-MAD relaxed 232 starting structures. From its lowest and displacements of the best, r²SCAN in our DFT code (PAW, 500 eV, Gaussian smearing of 0.1 eV) relaxed 27 to 0.02 eV/Å on a shifted 3×3 k-mesh, and gave the listed sites' values on 6×5. The slab has a dipole correction. Its two ends are held, at the distance that PET-MAD's relaxation or else the clean cell gave, unless r²SCAN's stress across it was over 0.3 GPa and so reset that. HSE06, also in our DFT code, ran on the whole cell at r²SCAN's structures. Its value is its difference from r²SCAN on 4×3, added to r²SCAN's. Taking that on 3×3 instead moves the energies and shifts that are given by up to 0.02 eV. For 5 of HSE06's sites our DFT code warned that a state with a gap or unpaired electrons might lie lower, which wasn't pursued. Band edges are the bulk crystal's in the same functional, placed in the cell by the potential at its atoms. For the lower density, only each region's lowest site, and any undistorted rival of a distorted one, were relaxed again by r²SCAN in a wider cell, with spin where they had it and values on 3×3. The meshes leave a change of under about 0.03 eV between the densities unresolved. A site has spin only where a moment is given. Nothing has spin–orbit coupling.", "check_against_measurements": "This method failed its check against measurements: r²SCAN missed 14 segregation and partition energies at silicides and germanides by 0.46 eV (root mean square), against 0.28 eV for guessing zero, though nearly all of those rest on one study each and about half weren't at equilibrium. Its shifts at the lowest site missed 22 measured changes in the effective barrier, mostly at unknown densities of dopant, by 0.26 eV, against 0.29 eV for guessing no change, and had the right sign for only 11 of the 15 that were 0.1 eV or more. No measurement tested the segregation energy from the semiconductor's interior, which site is lowest, the barriers themselves, or any value in HSE06 or at the lower density.", "numerical_checks": "In 24 cases at contacts, r²SCAN single points in VASP came within 0.08 eV of our DFT code's for one segregation energy each and any shift, and a finer k-mesh moved those by up to 0.04 eV. A longer search found no lower site for that energy but for a form of Se in Si that only a dense sheet can take. A slab thinner by a fifth moved four dopants' energies at one contact by up to 0.07 eV from the semiconductor's interior and 0.13 eV from the metal's.", "limits": "This is one ordered interface at 0 K, with one dopant atom in each cell. It has no steps, dislocations, vacancies, clusters or second phases, which can dominate a real sample, and nothing tests whether so much of the dopant would dissolve.", "interface": "Calculated figures here are r²SCAN's, unless another method is named. CoSi₂ (fluorite type, space group Fm-3m, with a = 5.32 Å before straining) is laid with its (110) face on Si(110), and its [0 0 1] direction along the semiconductor's [0 0 1]. The semiconductor has r²SCAN's own lattice, and the contact is strained to fit it, by +2.4% both along that direction and across it. That leaves it under a mean tension of 4.4 GPa, which a relaxed film lacks. That stress lowers a dopant's energy inside the contact by about 0.14 eV for each 5 Å³ that it adds, and does the opposite for one that shrinks the crystal. The Si ends in a plane of 6 Si. The next plane has 6 Si and 3 Co, and the one over it 6 Si and 3 Co. The bonds from the semiconductor to the contact, up to 1.2 times the sum of the covalent radii, are 3 Si–Si of 2.34 Å and 3 Si–Co of 2.32 Å. The slab has 29 Å of the semiconductor under 15 Å of the contact. The contact's far face is held on the strained crystal's sites, and is bare. Hydrogen closes every bond of the semiconductor's far face. The learned potential PET-MAD searched over where each crystal ends and how the two lie, with single atoms of Co and Si added or removed, and r²SCAN relaxed 7 of its lowest structures. The lowest of those was taken. Short anneals with that potential then found no lower arrangement of the same atoms. The search may have missed a lower structure, and kept only abrupt ones, so any mixing or further reaction of the two crystals is left out. The structure wasn't compared with a measured one.", "definitions": "The segregation energy is that of the cell with Ga on the lowest site found at the interface, less that with it on the lowest found in one side's interior, both in place of Si. It is negative where the dopant prefers the interface, which reaches from about 5.1 Å under the boundary to 3.7 Å over it. The boundary is the height at which Si, below, meets CoSi₂. The energies in sites count from that lowest site at the interface. Every cell is neutral and has one dopant, so in an interior too the dopants form a sheet. Its carriers can pass to the other side, 1 to 2 nm away, so that reference isn't a bulk crystal's at a set Fermi level. The shift is the doped cell's barrier for electrons less the clean cell's, from the electrostatic potential at the deep atoms of each side, so that it includes any band bending in the first 1 to 2 nm. The barrier for holes changes by as much the other way. A barrier lies between the Fermi level and a band edge of bulk Si, and is negative where the Fermi level is in that band. Ga was also tried in place of Co or as an interstitial, with DFT only where the potential put that near the lowest. Sites that replace different atoms are compared at the chemical potentials that the crystals Si and CoSi₂ set.", "warnings": ["In r²SCAN the fit leaves CoSi₂ under a mean tension of 4.4 GPa, which can move a misfitting dopant's energy there by tenths of an eV from a relaxed film's.", "Some of these results are doubtful; see the notes after them."], "dopant_density_in_1e14_per_cm2": 1.59, "segregation_energy_eV": {"from the interior of Si": {"r2SCAN": -0.68, "HSE06": -0.88}, "from the interior of CoSi₂": {"r2SCAN": -0.61, "HSE06": -0.62}}, "electron_barrier_shift_eV": {"r2SCAN": 0.11, "HSE06": 0.17}, "lowest_site_at_the_interface": {"relaxed_in": "r2SCAN", "place": "the first atomic layer of Si", "sort": "in place of Si", "height_over_the_boundary_A": -0.9, "neighbours": "5 Si at 2.40 to 2.71 Å and 1 Co at 2.45 Å", "replaces_atom": 90}, "partition_energy_eV": {"inside CoSi₂ less inside Si": {"r2SCAN": -0.07, "HSE06": -0.26}}, "barriers_eV": {"r2SCAN": {"clean": {"for electrons": 0.33, "for holes": 0.45}, "doped": {"for electrons": 0.44, "for holes": 0.34}}, "HSE06": {"clean": {"for electrons": 0.45, "for holes": 0.7}, "doped": {"for electrons": 0.62, "for holes": 0.53}}}, "at_a_lower_density_in_r2SCAN": {"dopant_density_in_1e14_per_cm2": 0.8, "segregation_energy_eV": {"from the interior of Si": -0.65, "from the interior of CoSi₂": -0.61}, "electron_barrier_shift_eV": 0.05, "neighbours_at_the_interface": "5 Si at 2.40 to 2.70 Å and 1 Co at 2.45 Å"}, "sites": [{"relaxed_in": "r2SCAN", "place": "the interior of Si", "sort": "in place of Si", "height_over_the_boundary_A": -16.4, "neighbours": "4 Si at 2.38 to 2.41 Å", "replaces_atom": 45, "counts_as_the_interface": false, "energy_eV": {"r2SCAN": 0.68, "HSE06": 0.88}, "raises_the_upper_ends_levels_against_the_lowers_by_eV": {"r2SCAN": -0.54}}, {"relaxed_in": "r2SCAN", "place": "the fifth atomic layer of Si", "sort": "in place of Si", "height_over_the_boundary_A": -8.7, "neighbours": "4 Si at 2.38 to 2.40 Å", "replaces_atom": 54, "counts_as_the_interface": false, "energy_eV": {"r2SCAN": 0.57}, "raises_the_upper_ends_levels_against_the_lowers_by_eV": {"r2SCAN": -0.49}}, {"relaxed_in": "r2SCAN", "place": "the third atomic layer of Si", "sort": "in place of Si", "height_over_the_boundary_A": -4.8, "neighbours": "4 Si at 2.38 to 2.41 Å", "replaces_atom": 86, "counts_as_the_interface": true, "energy_eV": {"r2SCAN": 0.39, "HSE06": 0.51}, "electron_barrier_shift_eV": {"r2SCAN": 0.47, "HSE06": 0.7}}, {"relaxed_in": "r2SCAN", "place": "the second atomic layer of Si", "sort": "in place of Si", "height_over_the_boundary_A": -3.0, "neighbours": "4 Si at 2.37 to 2.40 Å", "replaces_atom": 88, "counts_as_the_interface": true, "energy_eV": {"r2SCAN": 0.23}, "electron_barrier_shift_eV": {"r2SCAN": 0.35}}, {"relaxed_in": "r2SCAN", "place": "the second atomic layer of Si", "sort": "in place of Si", "height_over_the_boundary_A": -2.9, "neighbours": "4 Si at 2.38 to 2.42 Å", "replaces_atom": 87, "counts_as_the_interface": true, "energy_eV": {"r2SCAN": 0.19}, "electron_barrier_shift_eV": {"r2SCAN": 0.35}}, {"relaxed_in": "r2SCAN", "place": "the first atomic layer of Si", "sort": "in place of Si", "height_over_the_boundary_A": -1.1, "neighbours": "5 Si at 2.35 to 2.72 Å", "replaces_atom": 89, "counts_as_the_interface": true, "energy_eV": {"r2SCAN": 0.01, "HSE06": 0.06}, "electron_barrier_shift_eV": {"r2SCAN": 0.12, "HSE06": 0.16}}, {"relaxed_in": "r2SCAN", "place": "the first atomic layer of Si", "sort": "in place of Si", "height_over_the_boundary_A": -0.9, "neighbours": "5 Si at 2.40 to 2.71 Å and 1 Co at 2.45 Å", "replaces_atom": 90, "counts_as_the_interface": true, "energy_eV": {"r2SCAN": 0.0, "HSE06": 0.0}, "electron_barrier_shift_eV": {"r2SCAN": 0.11, "HSE06": 0.17}}, {"relaxed_in": "r2SCAN", "place": "the interior of CoSi₂", "sort": "in place of Si", "height_over_the_boundary_A": 8.3, "neighbours": "4 Co at 2.38 to 2.40 Å and 4 Si at 2.65 to 2.68 Å", "replaces_atom": 134, "counts_as_the_interface": false, "energy_eV": {"r2SCAN": 0.61, "HSE06": 0.62}}, {"relaxed_in": "r2SCAN", "place": "the interior of CoSi₂", "sort": "in place of Co", "height_over_the_boundary_A": 10.1, "neighbours": "8 Si at 2.50 to 2.54 Å", "replaces_atom": 136, "counts_as_the_interface": false, "energy_eV": {"r2SCAN": 0.71}}], "change_in_an_electrons_potential_energy": {"about": "In r²SCAN, with the dopant on that lowest site: the median over the other atoms in slices of 4 Å, against the deep atoms of Si.", "height_over_the_boundary_A": [-30, -26, -21, -17, -13, -10, -6, -2, 2, 6, 10, 15], "eV": [0.0, 0.0, 0.0, 0.0, 0.0, 0.0, 0.0, -0.02, -0.06, -0.1, -0.11, -0.11]}, "structures": {"about": "Cartesian positions in Å, both relaxed in r²SCAN. The doped one has the lowest site at the interface, and began from PET-MAD's relaxed structure. Atoms count from 1.", "cell": [[3.8496, 5.4442, 0.0], [-7.6993, 5.4442, 0.0], [0.0, 0.0, 59.6673]], "boundary_z": 37.56, "held_atoms": [1, 2, 3, 4, 13, 14, 15, 16, 25, 26, 27, 28, 37, 38, 39, 40, 41, 42, 142, 143, 144, 145, 146, 147, 160, 161, 162, 163, 164, 165, 178, 179, 180, 181, 182, 183], "clean": ["Si -1.931 8.171 7.786", "Si -3.855 4.066 7.786", "Si -3.855 5.439 9.695", "Si -1.931 6.798 9.695", "Si -1.931 8.159 11.618", "Si -3.856 4.076 11.617", "Si -3.856 5.435 13.541", "Si -1.931 6.797 13.541", "Si -1.932 8.156 15.465", "Si -3.856 4.073 15.465", "Si -3.857 5.433 17.390", "Si -1.932 6.794 17.390", "Si 1.919 2.726 7.786", "Si -3.856 9.510 7.786", "Si 3.844 5.439 9.695", "Si -5.780 6.798 9.695", "Si 1.919 2.715 11.618", "Si -3.856 9.520 11.617", "Si 3.843 5.435 13.541", "Si -5.781 6.797 13.541", "Si 1.918 2.712 15.465", "Si -3.856 9.518 15.465", "Si 3.842 5.433 17.390", "Si -5.782 6.794 17.390", "Si -1.930 2.726 7.786", "Si -0.006 4.066 7.786", "Si -0.006 5.439 9.695", "Si 1.919 6.798 9.695", "Si -1.931 2.715 11.617", "Si -0.006 4.075 11.617", "Si -0.007 5.435 13.541", "Si 1.918 6.797 13.540", "Si -1.932 2.712 15.465", "Si -0.007 4.073 15.465", "Si -0.007 5.433 17.390", "Si 1.918 6.794 17.390", "H -1.930 7.303 6.570", "H -3.856 4.933 6.570", "H -5.779 7.303 6.570", "H -3.856 10.378 6.570", "H -1.930 1.859 6.569", "H -0.006 4.934 6.570", "Si -1.933 8.154 19.315", "Si -3.857 4.071 19.314", "Si -3.858 5.431 21.239", "Si -1.933 6.792 21.240", "Si -1.933 8.152 23.165", "Si -3.858 4.069 23.162", "Si -3.859 5.429 25.087", "Si -1.934 6.790 25.090", "Si -1.934 8.149 27.016", "Si -3.859 4.066 27.010", "Si -3.859 5.426 28.933", "Si -1.934 6.787 28.943", "Si -1.935 8.147 30.871", "Si -3.859 4.063 30.853", "Si 1.917 2.710 19.315", "Si -3.857 9.515 19.314", "Si 3.841 5.431 21.239", "Si -5.782 6.792 21.240", "Si 1.916 2.708 23.165", "Si -3.858 9.513 23.162", "Si 3.841 5.429 25.087", "Si -5.783 6.790 25.090", "Si 1.915 2.705 27.016", "Si -3.859 9.511 27.010", "Si 3.840 5.426 28.933", "Si -5.784 6.787 28.943", "Si 1.915 2.703 30.871", "Si -3.859 9.507 30.853", "Si -1.933 2.710 19.315", "Si -0.008 4.071 19.314", "Si -0.008 5.431 21.239", "Si 1.917 6.792 21.240", "Si -1.933 2.708 23.165", "Si -0.008 4.069 23.162", "Si -0.009 5.429 25.087", "Si 1.916 6.790 25.090", "Si -1.934 2.705 27.016", "Si -0.009 4.066 27.010", "Si -0.010 5.426 28.933", "Si 1.915 6.787 28.943", "Si -1.935 2.703 30.871", "Si -0.010 4.063 30.853", "Si -3.861 5.427 32.769", "Si -1.935 6.786 32.802", "Si -1.937 8.145 34.738", "Si -3.861 4.051 34.671", "Si -3.864 5.401 36.583", "Si -1.937 6.866 36.732", "Si -3.852 9.702 38.624", "Co -1.927 8.334 38.517", "Si -3.853 7.217 38.647", "Co -3.852 5.763 40.330", "Si -5.778 4.417 40.329", "Si -5.775 7.059 40.430", "Co -1.929 8.495 42.187", "Si -3.858 7.157 42.209", "Si -3.851 9.812 42.200", "Si 3.839 5.427 32.769", "Si -5.785 6.786 32.802", "Si 1.913 2.701 34.737", "Si -3.861 9.495 34.671", "Si -3.865 10.845 36.583", "Si -5.787 6.866 36.732", "Si -0.002 4.258 38.624", "Co 1.922 2.890 38.517", "Si -0.003 1.773 38.647", "Co -0.002 0.319 40.330", "Si 1.921 4.417 40.329", "Si -1.925 1.615 40.430", "Co 1.920 3.050 42.187", "Si -0.008 1.713 42.209", "Si -0.002 4.367 42.200", "Si -0.011 5.427 32.769", "Si 1.914 6.786 32.802", "Si -1.937 2.701 34.737", "Si -0.012 4.051 34.671", "Si -0.015 5.401 36.582", "Si -1.938 1.421 36.732", "Si -3.852 4.258 38.624", "Co -1.927 2.890 38.517", "Si -0.003 7.217 38.647", "Co -0.002 5.763 40.330", "Si -1.928 4.417 40.329", "Si -1.926 7.059 40.430", "Co -1.929 3.050 42.187", "Si -0.008 7.157 42.209", "Si -3.851 4.367 42.200", "Co -0.007 5.763 44.041", "Si -1.934 4.454 44.033", "Si -1.929 7.079 44.030", "Co -1.931 3.039 45.856", "Si -0.009 7.176 45.861", "Si -3.854 4.348 45.863", "Co -0.009 5.762 47.708", "Si -1.936 4.451 47.682", "Si -1.931 7.069 47.681", "Co -1.935 3.035 49.510", "Si -0.013 7.189 49.512", "Si -3.857 4.328 49.501", "Co -0.012 5.755 51.332", "Si -1.937 4.436 51.332", "Si -1.937 7.074 51.332", "Co -1.938 3.033 53.167", "Si -0.013 7.158 53.167", "Si -3.863 4.352 53.167", "Co -0.007 0.319 44.040", "Si 1.915 4.454 44.033", "Si -1.929 1.635 44.030", "Co 1.919 3.039 45.857", "Si -0.008 1.732 45.861", "Si -0.005 4.348 45.863", "Co -0.009 0.318 47.708", "Si 1.913 4.451 47.682", "Si -1.931 1.625 47.681", "Co 1.914 3.035 49.510", "Si -0.013 1.745 49.512", "Si -0.007 4.328 49.501", "Co -0.012 0.311 51.332", "Si 1.913 4.436 51.332", "Si -1.937 1.630 51.332", "Co 1.912 3.033 53.167", "Si -0.013 1.714 53.167", "Si -0.013 4.352 53.167", "Co -3.856 5.763 44.041", "Si -5.784 4.454 44.033", "Si -5.779 7.079 44.030", "Co -1.931 8.483 45.856", "Si -3.858 7.176 45.861", "Si -3.855 9.793 45.863", "Co -3.858 5.762 47.708", "Si -5.786 4.451 47.682", "Si -5.780 7.069 47.681", "Co -1.935 8.480 49.510", "Si -3.863 7.190 49.512", "Si -3.857 9.772 49.501", "Co -3.862 5.755 51.332", "Si -5.787 4.436 51.332", "Si -5.787 7.074 51.332", "Co -1.938 8.477 53.167", "Si -3.863 7.158 53.167", "Si -3.863 9.796 53.167"], "doped": ["Si -1.931 8.171 7.766", "Si -3.855 4.066 7.765", "Si -3.855 5.439 9.674", "Si -1.931 6.798 9.674", "Si -1.931 8.158 11.597", "Si -3.856 4.075 11.596", "Si -3.857 5.433 13.521", "Si -1.932 6.794 13.520", "Si -1.933 8.152 15.445", "Si -3.857 4.070 15.444", "Si -3.858 5.428 17.370", "Si -1.933 6.790 17.369", "Si 1.919 2.726 7.766", "Si -3.855 9.510 7.766", "Si 3.844 5.439 9.674", "Si -5.780 6.798 9.674", "Si 1.919 2.714 11.597", "Si -3.856 9.519 11.596", "Si 3.842 5.433 13.521", "Si -5.781 6.795 13.520", "Si 1.917 2.708 15.446", "Si -3.857 9.514 15.445", "Si 3.841 5.428 17.371", "Si -5.783 6.790 17.370", "Si -1.930 2.726 7.765", "Si -0.006 4.066 7.765", "Si -0.006 5.439 9.674", "Si 1.919 6.798 9.674", "Si -1.931 2.714 11.597", "Si -0.006 4.075 11.596", "Si -0.007 5.433 13.521", "Si 1.918 6.794 13.520", "Si -1.933 2.708 15.446", "Si -0.008 4.070 15.445", "Si -0.008 5.428 17.371", "Si 1.917 6.790 17.370", "H -1.930 7.303 6.549", "H -3.856 4.933 6.549", "H -5.779 7.303 6.549", "H -3.856 10.378 6.549", "H -1.930 1.859 6.549", "H -0.006 4.934 6.549", "Si -1.934 8.148 19.295", "Si -3.859 4.065 19.294", "Si -3.860 5.423 21.220", "Si -1.935 6.785 21.219", "Si -1.936 8.143 23.144", "Si -3.860 4.060 23.144", "Si -3.861 5.419 25.068", "Si -1.936 6.780 25.068", "Si -1.937 8.139 26.992", "Si -3.862 4.056 26.992", "Si -3.862 5.416 28.915", "Si -1.937 6.776 28.916", "Si -1.937 8.134 30.842", "Si -3.863 4.051 30.835", "Si 1.915 2.703 19.297", "Si -3.859 9.509 19.295", "Si 3.839 5.423 21.221", "Si -5.784 6.785 21.221", "Si 1.914 2.698 23.148", "Si -3.861 9.505 23.145", "Si 3.837 5.418 25.070", "Si -5.786 6.780 25.073", "Si 1.912 2.693 27.001", "Si -3.862 9.499 26.993", "Si 3.835 5.413 28.917", "Si -5.788 6.774 28.927", "Si 1.910 2.687 30.858", "Si -3.865 9.493 30.838", "Si -1.934 2.704 19.297", "Si -0.009 4.065 19.295", "Si -0.010 5.423 21.221", "Si 1.915 6.785 21.221", "Si -1.936 2.699 23.148", "Si -0.011 4.060 23.145", "Si -0.012 5.418 25.071", "Si 1.913 6.781 25.074", "Si -1.938 2.694 27.002", "Si -0.012 4.056 26.995", "Si -0.013 5.413 28.921", "Si 1.912 6.775 28.929", "Si -1.941 2.691 30.858", "Si -0.014 4.050 30.845", "Si -3.855 5.413 32.753", "Si -1.940 6.778 32.770", "Si -1.943 8.140 34.689", "Si -3.872 4.032 34.652", "Si -3.932 5.324 36.601", "Ga -1.943 6.823 36.702", "Si -3.868 9.693 38.637", "Co -1.933 8.409 38.571", "Si -3.824 7.196 38.592", "Co -3.850 5.777 40.332", "Si -5.784 4.437 40.355", "Si -5.774 7.056 40.415", "Co -1.931 8.492 42.198", "Si -3.859 7.159 42.210", "Si -3.857 9.810 42.199", "Si 3.826 5.417 32.753", "Si -5.786 6.760 32.785", "Si 1.914 2.667 34.724", "Si -3.867 9.477 34.646", "Si -3.867 10.813 36.573", "Si -5.801 6.830 36.729", "Si -0.006 4.224 38.639", "Co 1.920 2.869 38.501", "Si -0.011 1.748 38.631", "Co -0.017 0.324 40.334", "Si 1.914 4.408 40.326", "Si -1.942 1.609 40.420", "Co 1.917 3.044 42.181", "Si -0.015 1.713 42.207", "Si -0.008 4.365 42.194", "Si -0.017 5.413 32.764", "Si 1.905 6.776 32.792", "Si -1.944 2.684 34.736", "Si -0.008 4.022 34.665", "Si 0.047 5.334 36.599", "Si -1.927 1.391 36.732", "Si -3.849 4.238 38.660", "Co -1.938 2.867 38.510", "Si -0.045 7.193 38.595", "Co -0.007 5.755 40.321", "Si -1.933 4.418 40.324", "Si -1.927 7.073 40.418", "Co -1.940 3.048 42.179", "Si -0.015 7.149 42.202", "Si -3.856 4.371 42.196", "Co -0.010 5.757 44.038", "Si -1.939 4.450 44.028", "Si -1.930 7.072 44.033", "Co -1.935 3.038 45.854", "Si -0.011 7.172 45.858", "Si -3.857 4.347 45.862", "Co -0.011 5.761 47.707", "Si -1.938 4.450 47.680", "Si -1.933 7.068 47.679", "Co -1.936 3.034 49.509", "Si -0.014 7.189 49.509", "Si -3.858 4.327 49.502", "Co -0.012 5.755 51.332", "Si -1.937 4.436 51.332", "Si -1.937 7.074 51.332", "Co -1.938 3.033 53.167", "Si -0.013 7.158 53.167", "Si -3.863 4.352 53.167", "Co -0.012 0.319 44.042", "Si 1.913 4.448 44.029", "Si -1.935 1.634 44.025", "Co 1.915 3.038 45.859", "Si -0.012 1.730 45.859", "Si -0.008 4.347 45.861", "Co -0.010 0.317 47.706", "Si 1.911 4.452 47.682", "Si -1.933 1.624 47.678", "Co 1.914 3.035 49.509", "Si -0.014 1.744 49.511", "Si -0.008 4.327 49.502", "Co -0.012 0.311 51.332", "Si 1.913 4.436 51.332", "Si -1.937 1.630 51.332", "Co 1.912 3.033 53.167", "Si -0.013 1.714 53.167", "Si -0.013 4.352 53.167", "Co -3.859 5.763 44.041", "Si -5.788 4.459 44.036", "Si -5.783 7.082 44.029", "Co -1.933 8.482 45.855", "Si -3.861 7.174 45.860", "Si -3.858 9.792 45.862", "Co -3.860 5.761 47.707", "Si -5.787 4.450 47.681", "Si -5.782 7.066 47.680", "Co -1.935 8.478 49.509", "Si -3.863 7.189 49.511", "Si -3.858 9.772 49.501", "Co -3.862 5.755 51.332", "Si -5.787 4.436 51.332", "Si -5.787 7.074 51.332", "Co -1.938 8.477 53.167", "Si -3.863 7.158 53.167", "Si -3.863 9.796 53.167"]}, "notes_on_the_results": {"warnings": ["On some of the other sites r²SCAN's Fermi level reaches a band edge, which limits their shifts.", "In r²SCAN a site about halfway to the interior of Si differs from the like site there by −0.11 eV, so that reference depends on its depth or its neighbours."]}, "run_times": ["r²SCAN relaxation in our DFT code, 33 runs (183 to 366 atoms): 172 to 633 s each on 16 vCPUs (AMD EPYC).", "search of the dopant's sites with the learned potential PET-MAD (183 atoms): 732 s on 16 vCPUs (Intel Xeon).", "r²SCAN single point in our DFT code, 29 runs (2 to 183 atoms): 3 to 1,269 s each on 16 vCPUs (AMD EPYC, Intel Xeon).", "HSE06 single point in our DFT code, 12 runs (183 atoms): 333 to 548 s each on 32 vCPUs (AMD EPYC).", "r²SCAN relaxation in our DFT code, 3 runs (366 atoms): 293 to 420 s each on 32 vCPUs (AMD EPYC).", "r²SCAN single point in our DFT code, 4 runs (366 atoms): 238 to 478 s each on 32 vCPUs (AMD EPYC).", "r²SCAN band edges of a bulk crystal in our DFT code, 2 runs (2 atoms): 5 s each on 16 vCPUs (AMD EPYC).", "HSE06 band edges of a bulk crystal in our DFT code (2 atoms): 7 s on 16 vCPUs (AMD EPYC)."]}